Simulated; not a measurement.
{"formula": "CsK(OH)I", "space_group": "P2_1/m", "property": "relaxed structure and formation energy", "method": {"name": "r²SCAN+rVV10", "program": "dft"}, "notes": ["A learned potential took the relaxation's first steps, and DFT finished it. No distortion of lower symmetry was looked for, except any that an order of spins or orbitals brings, so the crystal may be unstable against one.", "The values with spin–orbit coupling rest on a further run, with no atom moved. All the others leave it out.", "The hull is built from a list of measured and predicted phases of these elements, in the same method. Most of those were relaxed by a learned potential and then loosely by DFT, which in a few left the potential's cell as it was.", "The formation energy leaves out zero-point energy, which matters with so much hydrogen.", "Our list of phases has no other structure of this formula, so none was compared.", "The gap in r²SCAN+rVV10 is typically 20 to 30% too narrow, by our tests.", "With spin–orbit coupling a gap in r²SCAN+rVV10 is usually too narrow, so it needn't be nearer the real one than the gap without."], "values": {"formation_energy_eV_per_atom": -1.569, "energy_above_hull_meV_per_atom": 40, "cohesive_energy_eV_per_atom": 3.24, "band_gap_eV": 3.96, "gap_is_direct": true, "least_direct_gap_eV": 3.96, "density_g_per_cm3": 3.6, "volume_Å3_per_atom": 29.18, "magnetic_order": "none", "formation_energy_with_spin_orbit_eV_per_atom": -1.564, "band_gap_with_spin_orbit_eV": 3.86, "least_direct_gap_with_spin_orbit_eV": 3.86, "dimensions_of_bonding": 3, "is_polar": false, "nearest_neighbours_Å": {"O–H": 0.97, "K–O": 2.56, "Cs–O": 3.03, "H–I": 3.3}, "neighbours": {"Cs": "2 O at 3.03 Å (95° apart), 1 K at 3.74 Å and 4 I (1 at 3.81, 1 at 3.84 and 2 at 3.88 Å)", "K": "3 O (1 at 2.56 and 2 at 2.81 Å) and 3 I (2 at 3.58 and 1 at 3.64 Å) [KO₃I₃ octahedron, angles 77 to 105°]", "O": "1 H at 0.97 Å, 3 K (1 at 2.56 and 2 at 2.81 Å) and 2 Cs at 3.03 Å", "H": "1 O at 0.97 Å, facing 2 I at 3.30 Å (O–H···I 137°, beyond van der Waals contact)", "I": "2 H at 3.30 Å (bonded to other atoms), 3 K (2 at 3.58 and 1 at 3.64 Å) and 4 Cs (1 at 3.81, 1 at 3.84 and 2 at 3.88 Å)"}, "shortest_distances_of_other_pairs_Å": {"K–K": 3.75}, "lowest_mixture_of_other_formulas": [{"formula": "KOH", "space_group": "P2_1/c", "share_of_atoms": 0.6, "formation_energy_eV_per_atom": -1.481, "structure_is_from": "the Materials Project"}, {"formula": "CsI", "space_group": "Pm-3m", "share_of_atoms": 0.4, "formation_energy_eV_per_atom": -1.802, "structure_is_from": "the Materials Project"}], "energy_above_that_mixture_meV_per_atom": 40}, "structure": {"cell": {"a": 7.391, "b": 4.462, "c": 9.351, "beta": 108.88}, "sites": [["Cs", "2e", 0.2006, 0.25, 0.3758], ["K", "2e", 0.1911, 0.25, 0.9739], ["O", "2e", 0.8277, 0.25, 0.8496], ["H", "2e", 0.6899, 0.25, 0.821], ["I", "2e", 0.6578, 0.25, 0.2652]], "relaxed_in": "r²SCAN+rVV10", "before_relaxation": {"source": "a calculated one from the Open Quantum Materials Database", "space_group": "P2_1/m", "cell": {"a": 7.509, "b": 4.513, "c": 9.447, "beta": 108.72}, "sites": [["Cs", "2e", 0.195, 0.25, 0.3723], ["K", "2e", 0.1938, 0.25, 0.9719], ["O", "2e", 0.8334, 0.25, 0.8489], ["H", "2e", 0.6964, 0.25, 0.8099], ["I", "2e", 0.6598, 0.25, 0.2738]]}}, "notes_on_the_results": {"notes": ["The formation energy is relative to bcc Cs, bcc K, O₂ molecules, H₂ molecules and solid I₂.", "No moments survive from a start with parallel spins.", "The band gap is direct, at Γ."], "on_the_method": {"known_error": "On compounds with a large volume per atom in our tests, it missed measured formation enthalpies by 0.06 eV per atom and volumes by 1.7% on average. Its competing phases and elements may have used any of our builds. Put on one zero, their energies agreed within 0.13 meV per atom in nine of ten, but about one magnetic run in fifty ended in another state."}}, "run_times": {"relaxation_and_ground_state": ["The learned potential PET-MAD, first guess at the structure, which DFT may not use (10 atoms): 9 s on 4 vCPUs (AMD EPYC).", "r²SCAN+rVV10 single point, 2 runs (10 atoms): 12 s (24 k-points) and 19 s (36 k-points, spin-polarised) on 4 vCPUs (Intel Xeon).", "r²SCAN+rVV10 single point (10 atoms, 140 k-points): 8 s on 16 vCPUs (Intel Xeon).", "r²SCAN+rVV10 relaxation (10 atoms, 36 k-points, 5 steps): 14 s on 16 vCPUs (Intel Xeon).", "r²SCAN+rVV10 single point with band energies (10 atoms, 36 k-points, bands at 83 k-points): 14 s on 16 vCPUs (Intel Xeon).", "r²SCAN+rVV10 single point with band energies (10 atoms, 36 k-points, bands at 20 k-points): 15 s on 4 vCPUs (Intel Xeon).", "r²SCAN+rVV10+SOC single point with band energies, 2 runs (10 atoms, 24 k-points): 10 s (bands at 13 k-points) and 15 s (with a search for the band edges over many further k-points) on 16 vCPUs (Intel Xeon).", "Together these used 20 vCPU-minutes."]}}